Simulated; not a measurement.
{"formula": "BaAgSb", "space_group": "P6_3/mmc", "property": "effective masses", "method": {"name": "r²SCAN+rVV10 without spin–orbit coupling or phonons, as the bare bands' conductivity masses, averaged over each edge's carriers at 300 K", "program": "The DFT code and BoltzTraP2 26.3.1", "known_error": "In our tests against HSE06 with spin–orbit coupling, r²SCAN's mean masses were 8% off for the electrons of 12 semiconductors and 13% off for the holes of nine, which were mostly too light."}, "notes": ["A carrier's mass is the harmonic mean over directions.", "The distance to the next band is the least at one k-point, among the states within 0.1 eV of the edge.", "Spin–orbit coupling on its heavy atoms can change the masses markedly.", "Spin–orbit coupling splits a degenerate valence top, and can make the holes' density-of-states mass lighter.", "The remaining notes are on the crystal's structure and ground state.", "With spin–orbit coupling a gap in r²SCAN+rVV10 is usually too narrow, so it needn't be nearer the real one than the gap without."], "caution": "The crystal's structure or ground state is in some doubt; see the notes after the results.", "values": {"electron_mass_mₑ": 0.3, "electron_masses_by_direction_mₑ": {"in the ab plane": 0.22, "along c": 0.99}, "electron_density_of_states_mass_mₑ": 0.98, "effective_density_of_conduction_states_at_300_K_per_cm3": 2.4e+19, "conduction_bottom_at": "M", "distance_to_the_next_conduction_band_eV": 0.15, "hole_mass_mₑ": 0.16, "hole_masses_by_direction_mₑ": {"in the ab plane": 0.12, "along c": 0.61}, "hole_density_of_states_mass_mₑ": 0.31, "effective_density_of_valence_states_at_300_K_per_cm3": 4.2e+18, "valence_top_at": "Γ", "distance_to_the_next_valence_band_eV": 0.0}, "structure": {"cell": {"a": 4.842, "c": 9.206}, "sites": [["Ba", "2a", 0, 0, 0], ["Ag", "2c", "1/3", "2/3", 0.25], ["Sb", "2d", "1/3", "2/3", 0.75]], "relaxed_in": "r²SCAN+rVV10", "starting_structure": "a calculated one from the Materials Project"}, "ground_state": {"method": "r²SCAN+rVV10", "program": "dft", "energy_above_hull_meV_per_atom": 0, "magnetic_order": "none"}, "notes_on_the_results": {"notes": ["Two bands meet at the valence top.", "The remaining notes are on the crystal's structure and ground state.", "In r²SCAN+rVV10, a gap as narrow as this crystal's is often half the real one, or less."]}, "run_times": {"this_property": ["r²SCAN+rVV10 single point with band energies (6 atoms, 196 k-points, bands at 36 k-points): 8 s on 4 vCPUs (AMD EPYC).", "r²SCAN+rVV10 single point with band energies, 5 runs (6 atoms, 196 k-points): from 6 s (bands at 126 k-points) to 10 s (bands at 320 k-points) on 16 vCPUs (AMD EPYC), summing to 39 s.", "BoltzTraP2, band interpolation and Boltzmann transport (6 atoms, 6 bands, 512 irreducible k-points): 41 s on 4 vCPUs (Intel Xeon).", "Together these used 14 vCPU-minutes."]}}